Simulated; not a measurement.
{"formula": "Y2CoRuGa", "space_group": "Imm2", "property": "magnetocrystalline anisotropy and orbital moments", "method": {"name": "r²SCAN with spin–orbit coupling, in the projected form, by second variation, summed by tetrahedra", "program": "dft", "known_error": "On 20 ferromagnetic metals in our tests, given their measured structures and orders, it had the measured easy direction for 16 and the anisotropy constant within a factor of two for 10, but another order can reverse its sign. r²SCAN has no unique form for spins that can tilt. On 60 random magnets with small cells, in the DFT code but with smearing, older PAW data and coarser k-meshes, the spin–orbit part in its multicollinear form, which we trust less, differed from the projected form's by a median of 21%, and had the other sign for 6. In the projected form, second variation came within 10% of self-consistent runs for 56 of the 58 of those that had both."}, "notes": ["The anisotropy is for 0 K, and includes the dipolar energy. We haven't tested the orbital moments against measurements.", "The remaining notes are on the crystal's structure and ground state.", "r²SCAN puts the magnetic metals Cr, Fe and Co too low in energy beside many of their compounds, so one that has been made can seem unstable, most of all where that element is among its competing phases.", "r²SCAN can give a metal moments that are too large, or that the real one lacks, and can choose the wrong order."], "structure": {"cell": {"a": 4.235, "b": 8.664, "c": 5.304}, "sites": [["Y", "4d", 0, 0.3027, 0], ["Co", "2a", 0, 0, 0.2533], ["Ru", "2a", 0, 0, 0.7138], ["Ga", "2b", 0, 0.5, 0.5002]], "relaxed_in": "r²SCAN", "starting_structure": "a calculated one from the Open Quantum Materials Database"}, "values": {"anisotropy_constant_MJ_per_m3": 0.12, "anisotropy_energy_meV_per_magnetic_atom": 0.074, "easy_axis": "b", "hard_axis": "c", "direction_is_clear_of_the_k_point_error": true, "spin_magnetisation_T": 0.18, "orbital_moments_μB": {"spins along b": {"Co": 0.087, "Ru": 0.024, "Ga": -0.003}, "spins along a": {"Co": 0.083, "Ru": 0.024, "Ga": 0.0}}}, "ground_state": {"method": "r²SCAN", "program": "dft", "energy_above_hull_meV_per_atom": 50, "magnetic_order": "ferromagnetic"}, "notes_on_the_results": {"notes": ["Spin–orbit coupling is added to the collinear state by second variation. In r²SCAN the spin moments within atomic spheres are Y −0.06, Co 1.49, Ru 0.41 μB. The magnetic atoms are taken to be those of Co.", "The easiest direction is b. Spins along a cost 0.074 meV per magnetic atom more, and along c, the hardest, 0.713. The barrier between the first two is K = 0.122 MJ/m³, to within about 0.052 from the k-points and how they are summed.", "In meV per magnetic atom, the energy along a less that along b is made of +0.071 from spin–orbit coupling in second variation with smearing, +0.004 from removing the smearing and −0.001 from the dipolar fields between the atoms (without a sample's shape). Half the change in each element's spin–orbit energy is Y +0.002, Co +0.137, Ru −0.071, Ga −0.002. That splits what two elements cause together equally between them, and would add up to the first part if second order were exact.", "Orbital moments are means over a site's atoms, projected on orthogonalised (Löwdin) atomic orbitals, in second variation, and positive where parallel to the atom's spin.", "The anisotropy field 2|K|/M would be 1.69 T and the hardness 2.15, but no field, magnetic hardness or energy product is given as a value where μ₀M is under 0.2 T.", "The dipolar part is summed over the spin density of the run without spin–orbit coupling. It leaves out each atom's field on itself, taking an atom to be all the points that lie nearest to it. With touching spheres as the atoms, it would be −0.003 meV per magnetic atom, in place of −0.001.", "In its projected form, r²SCAN sees the spin density only along the direction that is being tested, so a tilt of the spins away from that direction has no exchange field.", "The finest k-mesh has 11,664 points. The directions' energies are summed on it by tetrahedra, which have no smearing but converge more slowly with the k-mesh. The density, the spin and orbital moments and the elements' shares have a Gaussian smearing of 0.1 eV. The PAW data and the cutoff, of 561 eV, are the defaults of the DFT code."]}, "run_times": {"this_property": ["r²SCAN single point (5 atoms, 432 k-points, spin-polarised): 63 s on 4 vCPUs (Intel Xeon).", "NumPy and SciPy, dipolar sum over the spin density: 5 s on 4 vCPUs (Intel Xeon).", "r²SCAN single point with force-theorem magnetic anisotropy, continued from the converged state, 2 runs (5 atoms, 432 k-points, spin-polarised): 7.9 min (3,456-point k-mesh for the non-self-consistent bands) and 17 min (11,664-point k-mesh for the non-self-consistent bands) on 4 vCPUs (Intel Xeon).", "Together these used 1.7 vCPU-hours."]}}